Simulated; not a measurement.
{"material": "amorphous SiO₂/largely crystalline HfO₂ with an oxide layer of 50% Ba and 50% Rb", "family": "dipole layers between amorphous silica and largely crystalline hafnia", "design": {"dopant": "Ba", "codopant": "Rb", "share": 50}, "added_cations_1e14_per_cm2": {"Ba": 3.63, "Rb": 3.63}, "method": "Learned potentials made this structure. NEP89 quenched the two films, and PET-MAD relaxed them, and then, with every mass set to 25 u, melted the middle of the stack at 5000 K, held it at 3200 K for 4.5 ps, cooled it to 1400 K in 9 ps and then to 100 K, and relaxed it. r²SCAN at 500 eV (PAW, Γ point, dipole correction) then relaxed it for up to 12 steps, towards 0.12 eV/Å. Atoms tagged 0 stayed where the potentials put them, and those tagged 2 moved as one body. The undoped stacks' and crystalline oxides' values were calculated beforehand in the DFT code, with the same PAW files. A threshold shift is the vacuum step of a blank, which is the same stack with a layer of HfO₂, less this stack's.", "check_against_measurements": "This method missed its check: for six elements, differences between mean shifts were 0.32 V off, where 0.25 was allowed and predicting no change gives 0.44. That supports a large change's direction, and not its size. The other quantities are unchecked. No measured shift was compared for Ba. No measured shift was compared for Rb.", "limits": "There is no silicon channel, gate metal or fixed charge, and the layer was put at the interface by hand. The potentials have no explicit long-range electrostatics. PET-MAD's energies favour large dipoles more than r²SCAN's do, so it probably exaggerates differences between layers. The slab's free faces can set its gap. The melt's height is fixed by an assumed volume for each oxide, which the added thickness mostly repeats.", "note": "This is one small glass. Its step scatters from glass to glass by 0.6 to 1.2 V, depending on the layer, so only the mean of many is a prediction. A state's shares are as the DFT code divides it among the atoms, and another division would give other shares.", "zero_of_the_shifts": "The blank only adds HfO₂ to HfO₂, which should shift nothing, yet its vacuum step lies 0.26 ± 0.05 V from that of the stack with no layer, for an unknown cause. So the zero of these shifts is unsure by about that much, and those from the blank were mostly more negative than the measured ones.", "threshold_shift_of_all_cells_V": {"mean": -1.64, "standard_error": 0.106, "cells": 126, "mean_from_the_stack_with_no_layer": -1.378}, "r2SCAN": {"vacuum_step_hafnia_less_silica_eV": 1.17, "slab_gap_eV": 2.678, "highest_filled_state_shares": {"Si": 0.0, "O": 0.95, "Hf": 0.05, "Ba": 0.0, "Rb": 0.0}, "lowest_empty_state_shares": {"Si": 0.24, "O": 0.69, "Hf": 0.0, "Ba": 0.03, "Rb": 0.04}, "threshold_shift_V": -3.022, "largest_force_left_eV_per_angstrom": 0.102, "dopants": {"Ba": {"effective_coordination_number": 5.35, "oxygen_bond_angstrom": 2.724, "share_of_its_oxygens_on_Si": 0.15, "share_of_its_oxygens_on_Hf": 0.85}, "Rb": {"effective_coordination_number": 6.2, "oxygen_bond_angstrom": 2.948, "share_of_its_oxygens_on_Si": 0.57, "share_of_its_oxygens_on_Hf": 0.52}}, "Si_O_Si_bridges": 46, "oxygens_on_one_Si": 4, "O_O_bonds": 0}, "structure_from_the_learned_potentials": {"cell_angstrom": [10.5, 10.5, 30.0], "elements": "Si Si Si O O O O O Si O O O O O O O O O Si O Si O O O Si O O O O O Si O Si O O Si Si O Si Si Si O O O Si O O O Si O O Si O Si Si O O O O O O O O Si O O O Si Si O Si Si Hf O O Hf Hf O Hf O O O O O O Hf O Hf O Hf Hf O O Hf Hf O O O O Hf O O Hf O O O O Hf Hf Hf O Hf O O O O O Hf O O O O O Hf O Hf Hf O Hf O O O Hf O Hf O O O O O Hf O O O O Ba Ba O O Rb Rb Ba Rb Ba O O O Rb", "tags": "10100011001001011011010010101011010110001111011001101101000110010101100012212221222112122222121212221112112111221111212111212122111122222121112111111111111111", "positions_angstrom": [[4.741, 8.384, 11.512], [5.356, 6.507, 6.095], [5.431, 1.778, 9.438], [4.18, 5.397, 5.934], [1.628, 4.806, 5.862], [1.114, 8.47, 8.029], [7.195, 5.456, 11.487], [5.189, 4.262, 12.564], [8.049, 5.33, 6.307], [6.78, 2.412, 8.76], [0.836, 0.768, 15.376], [6.089, 2.103, 6.243], [2.906, 4.525, 8.158], [4.636, 2.695, 10.511], [0.042, 10.028, 6.23], [9.647, 1.299, 10.55], [4.946, 6.911, 12.244], [6.75, 5.894, 5.502], [3.086, 5.548, 9.407], [5.687, 9.397, 12.359], [1.043, 8.726, 6.437], [5.396, 8.123, 10.048], [2.514, 9.02, 5.878], [9.442, 9.755, 8.563], [0.566, 1.615, 9.786], [4.476, 9.098, 7.781], [3.238, 9.028, 11.429], [7.927, 3.803, 6.815], [9.928, 1.259, 13.19], [8.487, 1.21, 7.012], [8.452, 4.678, 12.406], [1.312, 10.015, 12.932], [0.017, 8.71, 9.187], [10.105, 4.907, 11.988], [3.513, 2.834, 6.221], [1.798, 9.841, 11.399], [8.918, 1.559, 11.971], [0.571, 7.324, 5.776], [4.574, 1.642, 6.594], [4.758, 7.742, 8.615], [4.431, 2.815, 12.159], [8.28, 3.044, 12.142], [5.884, 0.476, 10.306], [5.409, 1.572, 12.711], [0.358, 5.767, 6.216], [0.901, 3.131, 10.205], [0.67, 8.938, 10.646], [5.62, 6.753, 7.678], [9.351, 6.058, 8.741], [1.697, 5.515, 10.318], [9.408, 4.795, 9.724], [4.083, 9.208, 6.2], [4.504, 5.339, 10.264], [0.335, 4.6, 10.546], [9.804, 0.37, 7.434], [9.587, 7.415, 9.562], [4.896, 7.964, 5.476], [0.142, 5.61, 7.836], [4.504, 1.344, 8.199], [7.743, 0.449, 12.169], [3.028, 2.874, 12.816], [0.369, 1.413, 8.139], [4.37, 0.25, 5.777], [5.529, 5.483, 11.556], [9.456, 5.36, 5.48], [9.71, 9.509, 14.713], [3.315, 7.041, 8.782], [0.235, 0.082, 14.069], [6.148, 0.395, 11.895], [8.207, 6.273, 7.627], [3.06, 4.377, 6.535], [7.349, 2.369, 7.224], [5.446, 4.922, 17.564], [9.897, 5.19, 24.468], [6.4, 7.996, 24.523], [7.888, 5.099, 20.236], [1.15, 9.148, 24.092], [9.899, 10.44, 24.469], [8.148, 3.897, 24.097], [6.491, 3.662, 20.511], [1.149, 7.678, 22.702], [1.147, 5.153, 22.51], [2.898, 5.19, 24.464], [1.076, 3.667, 19.189], [7.186, 5.852, 18.452], [2.899, 1.314, 22.994], [8.83, 8.691, 17.373], [8.151, 9.147, 24.097], [6.396, 2.747, 24.524], [6.398, 1.311, 22.999], [1.148, 3.898, 24.092], [8.146, 2.426, 22.71], [1.284, 6.154, 18.542], [2.9, 6.564, 22.994], [4.459, 3.454, 20.691], [4.657, 10.403, 22.511], [0.625, 8.832, 19.916], [2.9, 8.0, 24.519], [4.654, 5.154, 22.512], [4.649, 3.897, 24.094], [0.827, 0.674, 18.311], [3.966, 7.379, 18.307], [1.27, 5.225, 20.431], [8.149, 7.677, 22.708], [9.809, 5.913, 20.746], [4.549, 5.066, 19.409], [8.148, 5.15, 22.514], [4.654, 6.986, 20.165], [10.122, 2.332, 18.613], [10.178, 10.04, 16.872], [4.651, 7.678, 22.706], [9.896, 1.311, 22.996], [2.687, 4.006, 21.087], [3.015, 1.169, 20.947], [5.592, 6.152, 16.051], [3.036, 9.769, 19.254], [8.148, 10.401, 22.514], [4.761, 0.128, 20.101], [6.398, 5.188, 24.471], [10.126, 1.218, 20.648], [0.065, 3.369, 16.876], [6.398, 3.218, 17.344], [1.147, 10.403, 22.51], [6.829, 2.088, 18.956], [9.902, 7.999, 24.52], [2.022, 8.093, 18.607], [4.652, 9.148, 24.094], [1.146, 2.426, 22.702], [1.316, 0.153, 20.286], [6.492, 6.459, 20.947], [6.447, 1.061, 20.87], [1.194, 8.732, 16.973], [6.4, 6.561, 22.998], [4.649, 2.428, 22.704], [9.898, 6.562, 22.995], [6.399, 10.438, 24.472], [2.9, 10.44, 24.462], [3.541, 4.222, 16.809], [2.897, 2.75, 24.518], [1.276, 5.655, 15.724], [1.641, 4.577, 17.307], [2.744, 6.783, 20.821], [9.899, 2.749, 24.521], [8.397, 5.165, 13.9], [6.034, 0.26, 18.403], [6.203, 8.479, 17.281], [3.629, 5.695, 14.627], [8.724, 1.072, 17.769], [1.756, 0.69, 10.462], [8.657, 8.084, 12.432], [0.82, 3.42, 14.119], [9.304, 6.338, 16.324], [7.958, 2.495, 15.317], [8.315, 9.313, 20.188], [8.57, 3.384, 19.269], [4.672, 2.164, 19.214], [5.574, 8.775, 20.077], [3.286, 1.189, 16.854]]}, "structure_after_r2SCAN": {"cell_angstrom": [10.5, 10.5, 30.0], "elements": "Si Si Si O O O O O Si O O O O O O O O O Si O Si O O O Si O O O O O Si O Si O O Si Si O Si Si Si O O O Si O O O Si O O Si O Si Si O O O O O O O O Si O O O Si Si O Si Si Hf O O Hf Hf O Hf O O O O O O Hf O Hf O Hf Hf O O Hf Hf O O O O Hf O O Hf O O O O Hf Hf Hf O Hf O O O O O Hf O O O O O Hf O Hf Hf O Hf O O O Hf O Hf O O O O O Hf O O O O Ba Ba O O Rb Rb Ba Rb Ba O O O Rb", "tags": "10100011001001011011010010101011010110001111011001101101000110010101100012212221222112122222121212221112112111221111212111212122111122222121112111111111111111", "positions_angstrom": [[4.766, 8.377, 11.484], [5.356, 6.507, 6.095], [5.439, 1.769, 9.438], [4.18, 5.397, 5.934], [1.628, 4.806, 5.862], [1.114, 8.47, 8.029], [7.173, 5.408, 11.435], [5.146, 4.252, 12.547], [8.049, 5.33, 6.307], [6.78, 2.412, 8.76], [0.939, 0.779, 15.284], [6.089, 2.103, 6.243], [2.906, 4.525, 8.158], [4.669, 2.713, 10.479], [0.042, 10.028, 6.23], [9.655, 1.258, 10.507], [4.966, 6.907, 12.204], [6.75, 5.894, 5.502], [3.079, 5.547, 9.413], [5.686, 9.4, 12.347], [1.043, 8.726, 6.437], [5.433, 8.122, 10.022], [2.514, 9.02, 5.878], [9.442, 9.755, 8.563], [0.577, 1.605, 9.78], [4.476, 9.098, 7.781], [3.268, 9.014, 11.354], [7.927, 3.803, 6.815], [9.98, 1.263, 13.118], [8.487, 1.21, 7.012], [8.433, 4.638, 12.366], [1.378, 10.016, 12.878], [0.017, 8.71, 9.187], [10.088, 4.905, 11.955], [3.513, 2.834, 6.221], [1.835, 9.838, 11.355], [8.936, 1.533, 11.936], [0.571, 7.324, 5.776], [4.574, 1.642, 6.594], [4.758, 7.742, 8.615], [4.411, 2.804, 12.124], [8.29, 3.017, 12.048], [5.884, 0.461, 10.288], [5.396, 1.567, 12.677], [0.358, 5.767, 6.216], [0.892, 3.126, 10.179], [0.696, 8.928, 10.624], [5.62, 6.753, 7.678], [9.351, 6.058, 8.741], [1.684, 5.512, 10.302], [9.402, 4.778, 9.691], [4.083, 9.208, 6.2], [4.494, 5.338, 10.247], [0.325, 4.588, 10.533], [9.804, 0.37, 7.434], [9.589, 7.414, 9.55], [4.896, 7.964, 5.476], [0.142, 5.61, 7.836], [4.504, 1.344, 8.199], [7.749, 0.438, 12.142], [2.971, 2.802, 12.672], [0.369, 1.413, 8.139], [4.37, 0.25, 5.777], [5.521, 5.458, 11.543], [9.456, 5.36, 5.48], [9.765, 9.526, 14.615], [3.315, 7.041, 8.782], [0.297, 0.098, 14.008], [6.156, 0.395, 11.883], [8.207, 6.273, 7.627], [3.06, 4.377, 6.535], [7.349, 2.369, 7.224], [5.593, 4.929, 17.427], [10.038, 5.132, 24.331], [6.541, 7.938, 24.386], [8.029, 5.049, 20.131], [1.291, 9.09, 23.955], [10.04, 10.382, 24.332], [8.288, 3.839, 23.96], [6.658, 3.602, 20.429], [1.29, 7.62, 22.565], [1.288, 5.095, 22.373], [3.038, 5.132, 24.326], [1.2, 3.648, 19.058], [7.342, 5.816, 18.308], [3.04, 1.256, 22.856], [8.953, 8.676, 17.294], [8.291, 9.089, 23.96], [6.536, 2.689, 24.387], [6.538, 1.253, 22.862], [1.289, 3.84, 23.955], [8.287, 2.368, 22.573], [1.398, 6.131, 18.401], [3.04, 6.506, 22.857], [4.616, 3.466, 20.597], [4.798, 10.345, 22.374], [0.754, 8.782, 19.754], [3.04, 7.942, 24.382], [4.795, 5.096, 22.375], [4.79, 3.839, 23.957], [0.976, 0.648, 18.185], [4.104, 7.324, 18.154], [1.414, 5.205, 20.306], [8.29, 7.619, 22.571], [9.94, 5.856, 20.602], [4.738, 5.049, 19.283], [8.288, 5.092, 22.376], [4.799, 6.962, 20.039], [10.261, 2.297, 18.527], [10.301, 10.03, 16.798], [4.792, 7.62, 22.568], [10.037, 1.253, 22.859], [2.823, 3.973, 20.936], [3.142, 1.102, 20.812], [5.739, 6.162, 15.904], [3.168, 9.732, 19.102], [8.289, 10.343, 22.377], [4.883, 0.101, 19.984], [6.539, 5.13, 24.334], [10.27, 1.187, 20.5], [0.184, 3.34, 16.759], [6.491, 3.203, 17.222], [1.288, 10.345, 22.373], [6.945, 2.059, 18.845], [10.042, 7.941, 24.383], [2.162, 8.061, 18.46], [4.793, 9.09, 23.957], [1.287, 2.368, 22.566], [1.454, 0.094, 20.164], [6.641, 6.434, 20.801], [6.609, 0.978, 20.712], [1.318, 8.698, 16.83], [6.541, 6.503, 22.86], [4.79, 2.37, 22.567], [10.039, 6.504, 22.858], [6.54, 10.38, 24.336], [3.041, 10.382, 24.325], [3.668, 4.239, 16.675], [3.037, 2.692, 24.381], [1.376, 5.635, 15.63], [1.761, 4.537, 17.197], [2.886, 6.75, 20.673], [10.04, 2.691, 24.384], [8.373, 5.125, 13.849], [6.126, 0.269, 18.232], [6.306, 8.507, 17.175], [3.683, 5.839, 14.624], [8.886, 1.035, 17.63], [1.784, 0.674, 10.397], [8.667, 7.984, 12.629], [0.859, 3.436, 14.079], [9.412, 6.295, 16.474], [8.178, 2.53, 15.329], [8.427, 9.219, 20.098], [8.692, 3.375, 19.096], [4.807, 2.144, 19.142], [5.698, 8.749, 19.896], [3.449, 1.243, 16.812]]}, "run_times": ["melt and quench of 2 cells with the learned potential PET-MAD, 64 runs (158 atoms): 2,030 to 7,822 s each on 4 vCPUs (AMD EPYC, Intel Xeon).", "r²SCAN relaxation, 126 runs (158 atoms): 132 to 1,208 s each on 16 vCPUs (AMD EPYC, Intel Xeon).", "HSE06 single point, 4 runs (158 atoms): 403 to 913 s each on 16 vCPUs (AMD EPYC, Intel Xeon)."]}